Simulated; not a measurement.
{"formula": "CoC4N2H4Cl2", "space_group": "Cmmm", "property": "infrared spectrum", "method": {"name": "r²SCAN+rVV10, from the harmonic vibrations at Γ and the Born charges, with those charges from Berry phases, and with the electronic permittivity in HSE06", "program": "dft", "known_error": "In our tests of r²SCAN on 200 measured infrared and Raman lines of 41 crystals, half of the frequencies were within 1.6% and nine in ten within 7%, soft ones worst, but no intensity was compared with a measurement; none of those tests was on a magnet."}, "notes": ["In our tests HSE06's electronic permittivity was 5% below the measured one in MnO, and 7 to 25% below PBEsol+U's in four oxides.", "By symmetry, the optical modes are 6Ag + 6B1g + 3B2g + 3B3g, seen in Raman spectra alone; 4B1u + 6B2u + 6B3u, seen in infrared spectra alone; and 2Au, seen in neither.", "Only a few kinds of bond are examined in naming a mode's motion, so it may also stretch others.", "The magnetic order has less symmetry than the atoms, and the modes are averaged over its domains, so any splitting that it causes is left out.", "The lines are at their harmonic, transverse frequencies, and a negative one is imaginary. Stability away from Γ wasn't calculated. Intensities are areas, averaged over directions and for a mole of the formula as it's written. A relative one has the largest as 100, and is null where symmetry forbids the line. Brackets give the direction of the field that is absorbed. Only the main shares of the kinetic energy are given.", "Harmonic stretches of bonds to H lie several per cent above the real ones.", "The remaining notes are on the crystal's structure and ground state.", "Without a U, the gap in r²SCAN+rVV10 of a compound with moments on an open d shell can be several times too narrow.", "r²SCAN+rVV10 can choose the wrong magnetic order, or give one to a crystal that really has none."], "caution": "Some of these results are doubtful; see the notes after them.", "values": {"infrared_active_lines": 16, "strongest_line_cm-1": 1437, "its_intensity_km_per_mol": 280, "total_intensity_km_per_mol": 943, "highest_polar_longitudinal_frequency_cm-1": 3232, "lines": [{"frequency_cm-1": -48, "symmetry": "B3g", "relative_intensity": null, "raman_active": true, "kinetic_energy": "C 75%, H 24%", "motion": "turns C₄H₄N₂ groups"}, {"frequency_cm-1": 144, "symmetry": "B1g", "relative_intensity": null, "raman_active": true, "kinetic_energy": "Cl 99%"}, {"frequency_cm-1": 150, "symmetry": "B3g", "relative_intensity": null, "raman_active": true, "kinetic_energy": "Cl 99%"}, {"frequency_cm-1": 154, "symmetry": "B1u (∥ c)", "relative_intensity": 0, "raman_active": false, "kinetic_energy": "C 46%, Co 25%", "motion": "shifts C₄H₄N₂ groups"}, {"frequency_cm-1": 170, "symmetry": "B2u (∥ b)", "relative_intensity": 7, "raman_active": false, "kinetic_energy": "C 38%, Cl 30%, N 20%", "motion": "shifts C₄H₄N₂ groups"}, {"frequency_cm-1": 180, "symmetry": "B2g", "relative_intensity": null, "raman_active": true, "kinetic_energy": "N 61%, C 30%", "motion": "turns C₄H₄N₂ groups"}, {"frequency_cm-1": 182, "symmetry": "B3u (∥ a)", "relative_intensity": 17, "raman_active": false, "kinetic_energy": "Cl 64%, Co 26%"}, {"frequency_cm-1": 204, "symmetry": "B1u (∥ c)", "relative_intensity": 76, "raman_active": false, "kinetic_energy": "Cl 53%, Co 46%"}, {"frequency_cm-1": 222, "symmetry": "Ag", "relative_intensity": null, "raman_active": true, "kinetic_energy": "Cl 100%"}, {"frequency_cm-1": 228, "symmetry": "B1g", "relative_intensity": null, "raman_active": true, "kinetic_energy": "C 51%, N 33%", "motion": "turns C₄H₄N₂ groups"}, {"frequency_cm-1": 246, "symmetry": "B2u (∥ b)", "relative_intensity": 36, "raman_active": false, "kinetic_energy": "Co 62%, Cl 37%"}, {"frequency_cm-1": 269, "symmetry": "B3u (∥ a)", "relative_intensity": 0, "raman_active": false, "kinetic_energy": "Co 46%, C 33%, N 16%", "motion": "stretches Co–N"}, {"frequency_cm-1": 370, "symmetry": "Au", "relative_intensity": null, "raman_active": false, "kinetic_energy": "C 62%, H 38%", "motion": "bends C₄H₄N₂ groups"}, {"frequency_cm-1": 492, "symmetry": "B1u (∥ c)", "relative_intensity": 27, "raman_active": false, "kinetic_energy": "N 70%, C 16%", "motion": "bends C₄H₄N₂ groups"}, {"frequency_cm-1": 659, "symmetry": "Ag", "relative_intensity": null, "raman_active": true, "kinetic_energy": "N 61%, C 34%", "motion": "bends C₄H₄N₂ groups"}, {"frequency_cm-1": 722, "symmetry": "B1g", "relative_intensity": null, "raman_active": true, "kinetic_energy": "C 86%", "motion": "bends C₄H₄N₂ groups"}, {"frequency_cm-1": 757, "symmetry": "B2g", "relative_intensity": null, "raman_active": true, "kinetic_energy": "N 38%, C 37%, H 25%", "motion": "bends C₄H₄N₂ groups"}, {"frequency_cm-1": 790, "symmetry": "B1u (∥ c)", "relative_intensity": 31, "raman_active": false, "kinetic_energy": "H 81%", "motion": "bends C₄H₄N₂ groups"}, {"frequency_cm-1": 865, "symmetry": "B3g", "relative_intensity": null, "raman_active": true, "kinetic_energy": "H 76%, C 24%", "motion": "bends C₄H₄N₂ groups"}, {"frequency_cm-1": 948, "symmetry": "B2g", "relative_intensity": null, "raman_active": true, "kinetic_energy": "H 66%, C 33%", "motion": "bends C₄H₄N₂ groups"}, {"frequency_cm-1": 976, "symmetry": "Au", "relative_intensity": null, "raman_active": false, "kinetic_energy": "H 62%, C 38%", "motion": "bends C₄H₄N₂ groups"}, {"frequency_cm-1": 1058, "symmetry": "Ag", "relative_intensity": null, "raman_active": true, "kinetic_energy": "C 62%, N 29%", "motion": "stretches C–C"}, {"frequency_cm-1": 1071, "symmetry": "B3u (∥ a)", "relative_intensity": 11, "raman_active": false, "kinetic_energy": "N 54%, C 34%", "motion": "bends C₄H₄N₂ groups"}, {"frequency_cm-1": 1118, "symmetry": "B2u (∥ b)", "relative_intensity": 0, "raman_active": false, "kinetic_energy": "H 56%, C 32%"}, {"frequency_cm-1": 1138, "symmetry": "B3u (∥ a)", "relative_intensity": 12, "raman_active": false, "kinetic_energy": "C 51%, H 46%", "motion": "bends C₄H₄N₂ groups"}, {"frequency_cm-1": 1225, "symmetry": "Ag", "relative_intensity": null, "raman_active": true, "kinetic_energy": "H 82%, C 17%", "motion": "bends C₄H₄N₂ groups"}, {"frequency_cm-1": 1268, "symmetry": "B2u (∥ b)", "relative_intensity": 5, "raman_active": false, "kinetic_energy": "C 56%, N 42%", "motion": "stretches C–N antisymmetrically"}, {"frequency_cm-1": 1341, "symmetry": "B1g", "relative_intensity": null, "raman_active": true, "kinetic_energy": "H 82%", "motion": "bends C₄H₄N₂ groups"}, {"frequency_cm-1": 1437, "symmetry": "B2u (∥ b)", "relative_intensity": 100, "raman_active": false, "kinetic_energy": "H 46%, C 42%"}, {"frequency_cm-1": 1506, "symmetry": "B3u (∥ a)", "relative_intensity": 10, "raman_active": false, "kinetic_energy": "H 46%, C 44%"}, {"frequency_cm-1": 1550, "symmetry": "B1g", "relative_intensity": null, "raman_active": true, "kinetic_energy": "C 52%, N 44%", "motion": "stretches C–N antisymmetrically"}, {"frequency_cm-1": 1631, "symmetry": "Ag", "relative_intensity": null, "raman_active": true, "kinetic_energy": "C 79%"}, {"frequency_cm-1": 3224, "symmetry": "B3u (∥ a)", "relative_intensity": 4, "raman_active": false, "kinetic_energy": "H 92%", "motion": "stretches C–H"}, {"frequency_cm-1": 3230, "symmetry": "B1g", "relative_intensity": null, "raman_active": true, "kinetic_energy": "H 92%", "motion": "stretches C–H"}, {"frequency_cm-1": 3232, "symmetry": "B2u (∥ b)", "relative_intensity": 0, "raman_active": false, "kinetic_energy": "H 91%", "motion": "stretches C–H"}, {"frequency_cm-1": 3242, "symmetry": "Ag", "relative_intensity": null, "raman_active": true, "kinetic_energy": "H 91%", "motion": "stretches C–H"}]}, "structure": {"cell": {"a": 6.994, "b": 12.016, "c": 3.491}, "sites": [["Co", "2a", 0, 0, 0], ["C", "8p", 0.0989, 0.4051, 0], ["N", "4g", 0.3011, 0, 0], ["H", "8p", 0.178, 0.328, 0], ["Cl", "4j", 0, 0.1422, 0.5]], "relaxed_in": "r²SCAN+rVV10", "starting_structure": "a measured one from the Crystallography Open Database"}, "ground_state": {"method": "r²SCAN+rVV10", "program": "dft", "energy_above_hull_meV_per_atom": 182, "magnetic_order": "antiferromagnetic"}, "notes_on_the_results": {"notes": ["The Born charges, as means over directions and each element's atoms, are 1.71 for Co, 0.07 for C, −0.24 for N, 0.17 for H and −1.09 for Cl. A line's dipole needn't follow from the mean Born charges, since their principal values run from 1.07 to 2.45 for Co, from −0.28 to 0.42 for C and from −1.44 to −0.71 for Cl.", "The lowest vibration at Γ, at 48i cm⁻¹, is too near zero to tell whether the crystal would distort.", "The remaining notes are on the crystal's structure and ground state.", "In its magnetic order, a distortion strains the crystal by up to 0.4% and shifts atoms by up to 0.02 Å, which is averaged out in the structure that is given."]}, "run_times": {"this_property": ["r²SCAN+rVV10 finite-difference Γ-point phonons with their ground state (26 atoms, 60 k-points, spin-polarised): 17 min on 16 vCPUs (Intel Xeon).", "r²SCAN+rVV10 single point with Berry-phase polarisation, 27 runs (26 atoms, 135 k-points, spin-polarised): 7 s to 1.9 min each on 16 vCPUs, summing to 24 min.", "HSE06 single point (26 atoms, 16 k-points, spin-polarised): 17 s on 16 vCPUs (Intel Xeon).", "HSE06 DFPT permittivity and Born charges with their ground state (26 atoms, 16 k-points, further k-points of its own for the field's response, spin-polarised): 6.0 min on 32 vCPUs (Intel Xeon).", "Together these used 14 vCPU-hours."]}}